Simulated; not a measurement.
{"molecule": "RhOI", "what": "The cross section and rate for the ionisation of iodooxorhodium by electrons, with its polarisability, in the gas", "formula": "IORh", "about": "Each species is calculated as one molecule in vacuum, in its lowest form found. Molecules are chosen to fill series, and some have never been made.", "series": ["The ions of MOI, in the gas", "The ions of Rh(O)X, in the gas", "The ions of RhOIₙ, in the gas"], "method": {"structure": "The lowest form found of the neutral, a triplet, from starts that the learned potential OrbMol-v2 proposed. It was relaxed in ωB97X-D3(BJ), in PySCF.", "cross_section": "The binary-encounter-Bethe (BEB) model of Kim and Rudd (Phys. Rev. A 50, 3954), a formula with no fitted constant, on the binding and kinetic energies of Hartree–Fock orbitals from PySCF 2.15.1. Those are in def2-TZVP. The level with the largest share (90%) of the orbital that ωB97X-D3(BJ)'s ion lacks is moved to ωB97M-V's vertical ionisation energy, as is any that lies above that, and the others keep Hartree–Fock's energies, which are often too deep. The rates depend strongly on those levels, so they're rougher than the peak. It's the total over all the ions that a collision gives, but leaves out excitation followed by autoionisation. Orbitals of like energies are listed together. Atoms beyond Ne have that basis uncontracted, and SBKJC core potentials, after Huo and Kim (Chem. Phys. Lett. 319, 576). Ionisation from those cores is left out.", "on_G₀W₀'s_levels": "The same sum, on ωB97X-D3(BJ)'s orbitals in that basis, with their binding energies from PySCF's G₀W₀ (density-fitted, by analytic continuation), and with no level moved. Each estimates a band of the photoelectron spectrum, without spin–orbit coupling, though beyond about 20 eV a real band often breaks up into satellites. Levels that DFT puts deeper than 40 eV only keep DFT's energies, and are marked so. A level's make-up is Löwdin's, in the free atoms' orbitals. Each spin has levels of its own, which only roughly stand for the ion's multiplets.", "dipole_and_polarisability": "ωB97M-V without its VV10 term, in PySCF, with all electrons in x2c-TZVPPall and diffuse functions. The polarisability is the electronic part alone, from the dipole in small static fields."}, "checks_against_measurements": ["On 1 measured peak cross section of a transition metal's compound, BEB on Hartree–Fock's levels is off by 0.30 Å² (2.0%), but that is too few to judge. BEB on G₀W₀'s levels is off by 9.7%.", "The rates, and the cross sections away from the peak, aren't checked.", "On 23 measured first photoelectron bands of transition metals' compounds (mostly closed shells), G₀W₀ is off by a mean of 0.25 eV (2.6%) and at most 0.7 eV, which passes the limit of 5% that was set beforehand. Their deeper levels aren't checked.", "On 16 measured polarisabilities (of hydrides, halides, three metallocenes and OsO4), ωB97M-V is off by a mean of 0.31 Å³ (3.6%), which passes the limit of 6% that was set beforehand, as do its trends. It had no case like this one, so this counts as unchecked."], "doubts": ["Some of these results are doubtful; see the notes after them."], "vertical_ionisation_energy_eV": {"ωB97M-V": 9.18, "PBE0-D3(BJ)": 9.16, "r²SCAN-D4": 8.99, "B2GP-PLYP-D3(BJ)": 9.35, "CCSD(T)": 9.18}, "Hartree–Fock_orbitals_[binding_eV,kinetic_eV,electrons]": [[9.5, 18.5, 2, "moved to the ionisation energy"], [9.7, 20.0, 1], [9.8, 15.5, 1], [10.5, 24.4, 1], [10.9, 29.1, 1], [13.0, 55.5, 1], [13.3, 71.9, 1], [13.6, 79.7, 2], [14.3, 69.5, 3], [14.6, 57.4, 1], [16.8, 68.9, 1], [17.8, 70.9, 1], [19.0, 65.3, 1], [20.0, 66.1, 1], [23.6, 11.7, 2], [32.8, 80.7, 1], [37.6, 86.7, 1], [65.7, 64.9, 3], [67.5, 65.1, 2], [69.0, 64.6, 1], [104.3, 43.2, 2], [561.5, 794.6, 2]], "BEB_cross_section_Å²": {"10 eV": 0.231, "12 eV": 1.23, "15 eV": 2.86, "20 eV": 5.37, "30 eV": 8.52, "50 eV": 10.8, "70 eV": 11.1, "100 eV": 10.6, "200 eV": 8.45, "500 eV": 5.02, "1000 eV": 3.06}, "its_peak": {"eV": 68, "Å²": 11.1}, "BEB_rate_coefficient_for_Maxwellian_electrons_m³_per_s": {"kT = 2 eV": {"value": 5.5e-16, "with_the_methods'_highest_and_lowest_ionisation_energies": [5.3e-16, 5.9e-16]}, "kT = 3 eV": {"value": 3.8e-15, "with_the_methods'_highest_and_lowest_ionisation_energies": [3.7e-15, 4e-15]}, "kT = 5 eV": {"value": 2.1e-14, "with_the_methods'_highest_and_lowest_ionisation_energies": [2e-14, 2.1e-14]}, "kT = 10 eV": {"value": 9.1e-14, "with_the_methods'_highest_and_lowest_ionisation_energies": [9e-14, 9.3e-14]}}, "on_G₀W₀'s_levels": {"G₀W₀_levels_[binding_eV,kinetic_eV,electrons,make-up]": [[9.3, 29.8, 2, "78% I 5p"], [9.6, 28.3, 2, "76% I 5p"], [9.9, 41.1, 1, "40% I 5p, 31% Rh 4d"], [10.2, 37.2, 1, "54% I 5p, 27% Rh 4d"], [10.6, 75.8, 1, "56% Rh 4d, 37% O 2p"], [11.0, 61.1, 2, "64% Rh 4d, 20% I 5p"], [11.5, 47.1, 1, "54% Rh 4d, 38% I 5p"], [11.7, 63.8, 1, "83% Rh 4d"], [12.0, 52.3, 1, "59% Rh 4d, 32% I 5p"], [13.2, 59.9, 1, "55% O 2p, 43% Rh 4d"], [13.6, 56.4, 1, "46% O 2p, 44% Rh 4d"], [14.6, 71.3, 1, "57% O 2p, 33% Rh 4d"], [15.2, 66.8, 2, "56% O 2p, 40% Rh 4d"], [15.6, 67.6, 1, "51% O 2p, 42% Rh 4d"], [20.9, 11.7, 2, "92% I 5s"], [28.4, 83.5, 1, "85% O 2s"], [30.1, 86.1, 1, "87% O 2s"], [58.1, 65.6, 3, "100% Rh 4p", "DFT's"], [59.1, 65.0, 2, "98% Rh 4p", "DFT's"], [60.9, 64.9, 1, "97% Rh 4p", "DFT's"], [92.2, 43.9, 2, "98% Rh 4s", "DFT's"], [525.1, 793.9, 2, "100% O 1s", "DFT's"]], "BEB_cross_section_Å²": {"10 eV": 0.191, "12 eV": 1.22, "15 eV": 3.12, "20 eV": 5.94, "30 eV": 9.5, "50 eV": 12.1, "70 eV": 12.5, "100 eV": 12.1, "200 eV": 9.66, "500 eV": 5.73, "1000 eV": 3.49}, "its_peak": {"eV": 70, "Å²": 12.5}, "BEB_rate_coefficient_for_Maxwellian_electrons_m³_per_s": {"kT = 2 eV": 5.7e-16, "kT = 3 eV": 4e-15, "kT = 5 eV": 2.3e-14, "kT = 10 eV": 1e-13}, "agreement": "Its first level, at 9.25 eV, is 1% below ωB97M-V's vertical ionisation energy without its spin–orbit shift. Its peak is 13% above that on Hartree–Fock's levels, and its rate at kT = 3 eV is 7% above theirs."}, "in_ωB97M-V": {"dipole_moment_D": 2.69, "mean_polarisability_Å³": 11.4}, "atoms_in_ωB97X-D3(BJ)_Å": "Rh 0.000 0.000 0.000; O 1.342 0.805 0.530; I -2.041 1.263 -0.706", "notes_on_the_results": {"doubts": ["In ωB97M-V, RhOI⁺ at the neutral's structure is a mixture of spins (⟨S²⟩ is 1.68, against 0.75 for a pure doublet), and no energy is corrected for that."]}, "run_times": ["ωB97X-D3(BJ) relaxations of a neutral species, with its vibrations, and its single points in four functionals and with spin–orbit coupling, and its ions at that structure, its Hartree–Fock orbitals and its dipole in small fields, in PySCF (3 atoms): 918 s on 4 vCPUs (AMD EPYC).", "ωB97X-D3(BJ) single points of a neutral and its cation, with the neutral's Hartree–Fock orbitals and G0W0 levels, in PySCF (3 atoms): 52 s on 4 vCPUs (AMD EPYC)."]}